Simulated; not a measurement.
{"series": "on θ-TaN(0001), with a full layer of NH in the places of the next N: first Ta(NtBu)(NEt₂)₃ binds at N–H and loses NEt₂ as HNEt₂; and in this step the radical R replaces the grafted group's NEt₂, which leaves as a radical", "what_changes": "the radical R", "about": "These values are gathered from the members' own records, and the series may have further members that aren't given here. A pair of members is compared in the methods that have both. The methods disagree on it if two put it in opposite orders, each by more than any stated margin, and it's otherwise too close to tell if one is within that margin. Signs are counted likewise. A percentage is null where the mean size is within the margin. Agreement between methods doesn't show that they're right.", "quantities": [{"quantity": "the reaction energy, in eV", "methods_and_checks": ["Plane-wave PAW DFT on slabs in the DFT code, with no zero-point terms. A learned potential proposed the structures, r²SCAN+rVV10 converged them, and any other method is a single point on those. This sort of step hasn't been checked against measurements. Where 17 of our saddles' energies from the gas were set against experiments, mostly for small molecules on silicon and metals, r²SCAN+rVV10 was off by 0.38 eV on average (70% of their mean size), and too low in 16. On the same structures the error was 0.30 eV (55%) in rev-vdW-DF2, 0.28 eV (51%) in RPBE. RPBE has no dispersion term, so can put a state that dispersion binds, as it does a large adsorbed molecule, far too high. The methods' agreement is therefore also counted without it."], "members": [{"member": "NH", "note": "Its own record lists a doubt. Its radical was aimed by rule.", "r²SCAN+rVV10": -1.2, "rev-vdW-DF2": -1.32, "RPBE": -2.45}, {"member": "NH₂", "note": "Its own record lists a doubt. The program warned of one of its states in rev-vdW-DF2.", "r²SCAN+rVV10": -0.65, "rev-vdW-DF2": -0.66, "RPBE": -1.78}], "agreement": {"margin": 0.03, "all methods but RPBE": {"on_each_member's_sign": {"agree": 2, "disagree": 0}, "on_each_pair's_order": {"agree": 1, "disagree": 0}}, "all methods": {"on_each_member's_sign": {"agree": 2, "disagree": 0}, "on_each_pair's_order": {"agree": 1, "disagree": 0}}, "rev-vdW-DF2 against r²SCAN+rVV10": {"on_each_member's_sign": {"agree": 2, "disagree": 0}, "on_each_pair's_order": {"agree": 1, "disagree": 0}, "mean_difference": -0.065, "mean_absolute_difference_as_percent_of_the_mean_size": 7.0, "mean_absolute_difference_in_changes_between_members_as_percent_of_their_mean_size": 20.0}, "RPBE against r²SCAN+rVV10": {"on_each_member's_sign": {"agree": 2, "disagree": 0}, "on_each_pair's_order": {"agree": 1, "disagree": 0}, "mean_difference": -1.19, "mean_absolute_difference_as_percent_of_the_mean_size": 128.6, "mean_absolute_difference_in_changes_between_members_as_percent_of_their_mean_size": 21.8}}}]}